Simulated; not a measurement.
{"formula": "NaBrO4·H2O", "space_group": "C2/c", "property": "band gap under pressure", "method": {"name": "r²SCAN, from cells of slightly less and more volume with the shape and atoms relaxed, at 0 K", "program": "dft", "known_error": "In our tests of r²SCAN on nine mostly stiff crystals without moments, the gap's dE/d ln V was on average 1.0 eV from the measured one and its dE/dP 7 meV per GPa, though a soft crystal's error per GPa can be many times that."}, "notes": ["The remaining notes are on the crystal's structure and ground state.", "The gap in r²SCAN is typically 20 to 30% too narrow, by our tests."], "caution": "Some of these results are doubtful; see the notes after them.", "structure": {"cell": {"a": 15.772, "b": 5.717, "c": 11.109, "beta": 111.29}, "sites": [["Na", "4c", 0.25, 0.25, 0], ["Na", "4e", 0, 0.573, 0.25], ["H", "8f", 0.1033, 0.5069, 0.5227], ["H", "8f", 0.1379, 0.339, 0.4414], ["Br", "8f", 0.1299, 0.0597, 0.2063], ["O", "8f", 0.0646, 0.1613, 0.6438], ["O", "8f", 0.0742, 0.3015, 0.1564], ["O", "8f", 0.1226, 0.5012, 0.4493], ["O", "8f", 0.1613, 0.0491, 0.363], ["O", "8f", 0.2182, 0.0514, 0.1651]], "relaxed_in": "r²SCAN", "starting_structure": "a measured one from the Crystallography Open Database"}, "values": {"gap_slope_with_pressure_meV_per_GPa": 4.5, "gap_slope_with_log_volume_eV": -0.08, "least_direct_gap_slope_with_log_volume_eV": 0.12, "hydrostatic_bulk_modulus_GPa": 16.7}, "ground_state": {"method": "r²SCAN", "program": "dft", "energy_above_hull_meV_per_atom": 186, "band_gap_eV": 4.25, "magnetic_order": "none"}, "notes_on_the_results": {"notes": ["With 2% less and more volume (steps of 0.02 in ln V), and the shape and atoms relaxed, the pressure changes by +0.35 and −0.32 GPa, which is a bulk modulus of 16.7 GPa. Each 1% of volume changes a by 0.48%, b by 0.20% and c by 0.26%, and the angles too.", "The r²SCAN gap changes by +1 meV when squeezed and by −2 meV when stretched, so dE/d ln V is −0.08 eV and dE/dP is 4.5 meV per GPa.", "The least direct gap changes by −3 meV when squeezed and by +2 meV when stretched, so its dE/d ln V is 0.12 eV and its dE/dP is −7.4 meV per GPa.", "A slope of under 1 eV in the volume is within the method's error, so even its sign is unsure."]}, "run_times": {"this_property": ["r²SCAN relaxation in a fixed cell, 7 runs (36 atoms, 100 k-points): from 13 s (2 steps) to 47 s (6 steps) on 16 vCPUs (AMD EPYC), summing to 3.6 min.", "r²SCAN single point with band energies, 3 runs (36 atoms, 24 k-points): from 8 s (bands at 26 k-points) to 11 s (bands at 32 k-points) on 16 vCPUs (AMD EPYC), summing to 30 s.", "Together these used 65 vCPU-minutes."]}}